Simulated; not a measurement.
{"material": "CaBi₂ on GaN(10-10)", "family": "contacts to nitride semiconductors", "design": {"semiconductor": "GaN", "face": "(10-10)", "contact": "CaBi2"}, "name": "CaBi₂ on GaN(10-10)", "semiconductor": "GaN", "semiconductor_face": "(10-10)", "contact": "CaBi2", "contact_structure": "relaxed from COD 7226121", "contact_space_group": "Cmcm", "spin": "none, so any magnetic order is left out", "terminating_element": null, "segregated_element": null, "method": "Periodic cells of alternating semiconductor and contact, each with two interfaces and its own orientation of the contact, which takes the strain. The learned potential PET-MAD chose each cell's endings and arrangement. Our DFT code then relaxed all but the semiconductor's middle in r²SCAN (PAW, 480 eV). A barrier joins r²SCAN's Fermi level to the bulk's HSE06 band edges through the electrostatic potential in that middle, with spin–orbit coupling in the valence edge. It and the interface energy are means of the cell's two interfaces. The interface energy is against the bulk semiconductor and the strained contact, whose strain energy is the learned potential's, at the chemical potentials given, which are in the middle of any range that is left free, and against the pure element for any added atoms. That with no reservoir has each cell at the potentials that favour it least, of those that the two crystals allow. A relaxation has settled once its forces are under 0.12 eV/Å and the next step promises under 0.03 eV, or once they are under 0.35 eV/Å and two steps have gained under 0.03 eV.", "check_against_measurements": {"summary": "This method failed its comparison with measurements on such contacts. Against published electron barriers of 13 contacts on GaN and AlN, it was 1.16 eV off (root mean square), though studies of n-type and p-type layers differ by more than that among themselves. Within one study, the difference between two contacts was 1.00 eV off, which is worse than the 0.42 eV of predicting none. AlGaN₂, BN, most compounds and interface energies are unchecked. That comparison came before the search was made to favour stoichiometric faces, and a rerun of most of its cases was still worse than predicting none. The calculated gaps of GaN and AlN are 3.15 and 5.61 eV, against a measured 3.43 (Liu et al., MRS Proceedings) and 6.02 (Physical Review B 82, 075208, 2010). So these values are this method's, and aren't known to be a real contact's.", "properties": {}}, "notes": ["with one cell, the barrier is that of the arrangement found, and another search could give a different one", "every interface is clean and at 0 K; the search lets the outer 3 to 4 Å of each crystal mix, which for a reactive metal can take up most or all of the contact, as that may be only 11 Å thick", "the search is short and can miss the lowest arrangement, and the barriers have no image lowering or band bending", "the k-mesh is shifted to leave out the zone's centre, so states at a band's very edge aren't sampled; a negative barrier means that the Fermi level lies in the band, and its size is rough", "VASP supplied the band edges' small steps from the k-mesh to the true extrema, and the spin–orbit shift", "in choosing the cells, any more or less N than a stoichiometric face has was priced at whichever end of the semiconductor's range of chemical potentials favours it least"], "electron_barrier_eV": 0.72, "hole_barrier_eV": 2.43, "hse06_band_gap_eV": 3.15, "interface_energy_J_per_m2": 0.67, "interface_energy_with_no_reservoir_J_per_m2": 1.34, "values_are": "means over the cells", "cells_without_a_result": 0, "barrier_standard_error_eV": 0.27, "barrier_standard_error_is": "from the 0.27 eV by which such a contact's cells usually scatter", "chemical_potentials_against_the_elements_eV": {"Ga": -0.65, "N": -0.65, "Ca": -0.93, "Bi": -0.46}, "cells": [{"contact_face": "(010)", "contact_strains_percent": [6.2, -3.7], "area_angstrom2": 66.2, "formula": "Bi16Ca14Ga64N64", "electron_barrier_eV": 0.72, "hole_barrier_eV": 2.43, "interface_energy_J_per_m2": 0.67, "rough_electron_barriers_at_the_semiconductors_upper_and_lower_faces_from_the_field_in_its_middle_eV": [0.83, 0.61], "k_mesh": [4, 4, 1], "largest_force_eV_per_angstrom": 0.063, "relaxation_settled": true, "thickest_mixed_layer_angstrom": 0.0, "contact_atoms": 30, "contact_atoms_over_3.6_angstrom_from_the_semiconductors": 18, "structure_from_the_learned_potential": {"lattice_angstrom": [[-6.377, 0.0, 0.0], [-3.188, -10.388, 0.0], [0.046, -2.013, 37.117]], "species": ["Bi", "Bi", "Bi", "Bi", "Bi", "Ca", "Ca", "Ca", "Ca", "Ga", "N", "N", "N", "Ga", "Ga", "N", "Ga", "N", "N", "N", "Ga", "Ga", "Ga", "N", "Ga", "N", "Ga", "N", "Ga", "N", "Ga", "N", "Ga", "N", "N", "N", "N", "Ga", "Ga", "Ga", "Ga", "Ga", "N", "Ga", "N", "Ga", "N", "Ga", "N", "Ga", "N", "Ga", "N", "Ga", "N", "Ga", "N", "Ga", "N", "Ga", "N", "Ga", "N", "Ga", "N", "Ga", "N", "Ga", "N", "Ga", "N", "Ga", "N", "Ga", "N", "Ga", "N", "Ga", "N", "Ga", "N", "Ga", "N", "Ga", "N", "Ga", "N", "Ga", "N", "Ga", "N", "Ga", "N", "Ga", "N", "Ga", "N", "Ga", "N", "Ga", "N", "Ga", "N", "Ga", "N", "Ga", "Ga", "Ga", "Ga", "N", "N", "N", "N", "Ga", "N", "Ga", "N", "N", "N", "Ga", "Ga", "N", "Ga", "Ga", "N", "Ga", "Ga", "N", "N", "Ga", "Ga", "Ga", "N", "N", "N", "N", "Ga", "Ca", "Ca", "Ca", "Ca", "Bi", "Bi", "Bi", "Bi", "Bi", "Ca", "Ca", "Ca", "Bi", "Bi", "Bi", "Bi", "Bi", "Bi", "Ca", "Ca", "Ca"], "cartesian_positions_angstrom": [[-6.212, -1.297, -15.61], [-5.702, -8.355, -15.034], [-4.157, -3.44, -14.566], [-7.873, -5.064, -12.869], [-3.414, -9.843, -12.638], [-4.348, -6.453, -12.724], [-2.953, -1.86, -12.104], [-6.146, -2.604, -12.081], [-7.184, -8.063, -12.051], [-7.99, -5.299, -10.13], [-1.568, -1.995, -10.193], [-4.817, -7.121, -10.25], [-4.742, -2.039, -10.223], [-4.865, -0.071, -10.171], [-1.535, -0.042, -10.073], [-7.96, -7.211, -10.066], [-4.806, -5.314, -9.751], [-6.385, -9.769, -9.31], [-3.172, -4.566, -9.193], [-6.423, -4.541, -9.193], [-3.169, -2.612, -9.199], [-3.197, -7.818, -9.266], [-6.37, -2.584, -9.164], [-3.185, -9.774, -9.147], [-6.372, -7.8, -9.176], [-3.183, -1.968, -7.383], [-3.195, -0.015, -7.368], [-3.208, -7.172, -7.394], [-3.171, -5.23, -7.299], [-6.368, -1.963, -7.354], [-6.402, -5.213, -7.29], [-6.366, -7.163, -7.356], [-6.375, -0.008, -7.306], [-4.783, -4.562, -6.448], [-7.96, -9.755, -6.448], [-4.799, -9.76, -6.45], [-1.6, -4.551, -6.421], [-4.772, -2.604, -6.43], [-7.982, -7.8, -6.448], [-1.595, -2.594, -6.427], [-4.777, -7.804, -6.427], [-1.595, -5.202, -4.568], [-7.973, -7.154, -4.617], [-4.782, -5.199, -4.581], [-4.782, -7.152, -4.606], [-7.966, -10.388, -4.586], [-4.781, -1.957, -4.611], [-4.787, -10.388, -4.585], [-1.594, -1.955, -4.607], [-3.188, -7.789, -3.682], [-3.188, -9.746, -3.682], [-6.377, -7.789, -3.682], [-6.377, -9.746, -3.682], [-6.377, -2.595, -3.682], [-6.377, -4.552, -3.682], [-3.188, -2.595, -3.682], [-3.188, -4.552, -3.682], [-6.377, -5.192, -1.841], [-6.377, -7.148, -1.841], [-3.188, -5.192, -1.841], [-3.188, -7.148, -1.841], [-6.377, -10.386, -1.841], [-3.188, -1.955, -1.841], [-3.188, -10.386, -1.841], [-6.377, -1.955, -1.841], [-7.971, -7.789, -0.92], [-7.971, -9.746, -0.92], [-4.783, -7.789, -0.92], [-4.783, -9.746, -0.92], [-4.783, -2.595, -0.92], [-4.783, -4.552, -0.92], [-1.594, -2.595, -0.92], [-1.594, -4.552, -0.92], [-4.783, -5.192, 0.92], [-4.783, -7.148, 0.92], [-1.594, -5.192, 0.92], [-7.971, -7.148, 0.92], [-4.783, -10.386, 0.92], [-1.594, -1.955, 0.92], [-7.971, -10.386, 0.92], [-4.783, -1.955, 0.92], [-6.377, -7.789, 1.841], [-6.377, -9.746, 1.841], [-3.188, -7.789, 1.841], [-3.188, -9.746, 1.841], [-3.188, -2.595, 1.841], [-3.188, -4.552, 1.841], [-6.377, -2.595, 1.841], [-6.377, -4.552, 1.841], [-3.188, -5.192, 3.682], [-3.188, -7.148, 3.682], [-6.377, -5.192, 3.682], [-6.377, -7.148, 3.682], [-3.188, -10.386, 3.682], [-6.377, -1.955, 3.682], [-6.377, -10.386, 3.682], [-3.188, -1.955, 3.682], [-4.777, -7.794, 4.578], [-4.784, -9.748, 4.61], [-7.976, -7.794, 4.579], [-7.972, -9.748, 4.614], [-1.597, -2.595, 4.586], [-1.595, -4.55, 4.607], [-4.778, -2.593, 4.585], [-4.782, -4.548, 4.606], [-4.783, -5.197, 6.419], [-7.966, -5.198, 6.421], [-1.593, -0.004, 6.433], [-4.786, 0.001, 6.438], [-4.766, -7.151, 6.437], [-7.985, -7.153, 6.442], [-4.772, -1.954, 6.453], [-1.602, -1.959, 6.454], [-6.373, -7.815, 7.275], [-3.184, -4.538, 7.353], [-6.372, -2.612, 7.309], [-6.376, -4.56, 7.356], [-3.195, -9.755, 7.376], [-6.374, -9.769, 7.376], [-3.189, -7.808, 7.35], [-3.189, -2.58, 7.366], [-6.366, -7.148, 9.098], [-3.193, -5.153, 9.144], [-6.359, -5.204, 9.168], [-6.368, -1.987, 9.152], [-6.38, -0.029, 9.199], [-3.199, 0.029, 9.224], [-3.195, -7.126, 9.288], [-3.183, -1.957, 9.352], [-1.527, -2.676, 10.074], [-4.868, -7.839, 10.067], [-7.889, -7.823, 10.041], [-7.996, -9.752, 10.155], [-1.579, -4.605, 10.221], [-4.771, -4.62, 10.206], [-4.771, -9.78, 10.218], [-4.831, -2.653, 10.165], [-3.118, -5.58, 11.891], [-3.15, -9.29, 12.014], [-6.297, -4.694, 12.107], [-3.027, -0.598, 12.203], [-6.522, -7.688, 12.661], [-6.056, -1.79, 12.664], [-3.815, -3.611, 14.224], [-5.011, -9.713, 15.15], [-8.008, -5.994, 15.127], [-4.812, -6.425, 15.793], [-0.619, -2.793, 15.651], [-8.138, -9.332, 15.847], [-5.364, -8.509, 19.58], [-2.604, -5.095, 18.156], [-5.147, -1.268, 18.208], [-5.68, -4.378, 18.52], [-2.059, -0.686, 17.93], [-2.314, -8.13, 18.862], [-7.398, -6.252, 21.248], [-3.028, -2.899, 20.621], [-2.526, -10.468, 21.261]]}, "structure_relaxed_in_r2scan": {"lattice_angstrom": [[-6.377, 0.0, 0.0], [-3.188, -10.388, 0.0], [-0.203, -1.8, 37.408]], "species": ["Bi", "Bi", "Bi", "Bi", "Bi", "Ca", "Ca", "Ca", "Ca", "Ga", "N", "N", "N", "Ga", "Ga", "N", "Ga", "N", "N", "N", "Ga", "Ga", "Ga", "N", "Ga", "N", "Ga", "N", "Ga", "N", "Ga", "N", "Ga", "N", "N", "N", "N", "Ga", "Ga", "Ga", "Ga", "Ga", "N", "Ga", "N", "Ga", "N", "Ga", "N", "Ga", "N", "Ga", "N", "Ga", "N", "Ga", "N", "Ga", "N", "Ga", "N", "Ga", "N", "Ga", "N", "Ga", "N", "Ga", "N", "Ga", "N", "Ga", "N", "Ga", "N", "Ga", "N", "Ga", "N", "Ga", "N", "Ga", "N", "Ga", "N", "Ga", "N", "Ga", "N", "Ga", "N", "Ga", "N", "Ga", "N", "Ga", "N", "Ga", "N", "Ga", "N", "Ga", "N", "Ga", "N", "Ga", "Ga", "Ga", "Ga", "N", "N", "N", "N", "Ga", "N", "Ga", "N", "N", "N", "Ga", "Ga", "N", "Ga", "Ga", "N", "Ga", "Ga", "N", "N", "Ga", "Ga", "Ga", "N", "N", "N", "N", "Ga", "Ca", "Ca", "Ca", "Ca", "Bi", "Bi", "Bi", "Bi", "Bi", "Ca", "Ca", "Ca", "Bi", "Bi", "Bi", "Bi", "Bi", "Bi", "Ca", "Ca", "Ca"], "cartesian_positions_angstrom": [[-6.427, -1.7, -15.876], [-6.13, -8.389, -15.056], [-4.269, -3.487, -14.434], [-8.096, -4.963, -12.829], [-4.172, -9.746, -12.885], [-4.708, -6.458, -12.675], [-3.128, -1.786, -12.045], [-6.308, -2.406, -12.104], [-7.771, -8.134, -12.237], [-7.984, -5.291, -10.144], [-1.581, -1.955, -10.192], [-4.793, -7.062, -10.194], [-4.777, -2.055, -10.2], [-4.835, -0.015, -10.292], [-1.571, 0.006, -10.084], [-7.96, -7.202, -10.09], [-4.786, -5.265, -9.716], [-6.379, -9.758, -9.235], [-3.145, -4.541, -9.152], [-6.429, -4.522, -9.171], [-3.179, -2.589, -9.2], [-3.191, -7.794, -9.268], [-6.377, -2.56, -9.175], [-3.185, -9.751, -9.187], [-6.37, -7.796, -9.24], [-3.186, -1.952, -7.362], [-3.192, 0.006, -7.383], [-3.198, -7.159, -7.371], [-3.164, -5.215, -7.301], [-6.376, -1.946, -7.344], [-6.405, -5.208, -7.307], [-6.368, -7.154, -7.362], [-6.374, 0.015, -7.354], [-4.785, -4.552, -6.438], [-7.965, -9.748, -6.443], [-4.789, -9.749, -6.439], [-1.595, -4.542, -6.407], [-4.778, -2.592, -6.439], [-7.973, -7.796, -6.46], [-1.596, -2.582, -6.433], [-4.782, -7.795, -6.442], [-1.594, -5.201, -4.577], [-7.972, -7.153, -4.608], [-4.783, -5.196, -4.592], [-4.783, -7.149, -4.598], [-7.969, -10.384, -4.602], [-4.782, -1.954, -4.6], [-4.785, -10.383, -4.6], [-1.595, -1.952, -4.596], [-3.188, -7.789, -3.682], [-3.188, -9.746, -3.682], [-6.377, -7.789, -3.682], [-6.377, -9.746, -3.682], [-6.377, -2.595, -3.682], [-6.377, -4.552, -3.682], [-3.188, -2.595, -3.682], [-3.188, -4.552, -3.682], [-6.377, -5.192, -1.841], [-6.377, -7.148, -1.841], [-3.188, -5.192, -1.841], [-3.188, -7.148, -1.841], [-6.377, -10.386, -1.841], [-3.188, -1.955, -1.841], [-3.188, -10.386, -1.841], [-6.377, -1.955, -1.841], [-7.971, -7.789, -0.92], [-7.971, -9.746, -0.92], [-4.783, -7.789, -0.92], [-4.783, -9.746, -0.92], [-4.783, -2.595, -0.92], [-4.783, -4.552, -0.92], [-1.594, -2.595, -0.92], [-1.594, -4.552, -0.92], [-4.783, -5.192, 0.92], [-4.783, -7.148, 0.92], [-1.594, -5.192, 0.92], [-7.971, -7.148, 0.92], [-4.783, -10.386, 0.92], [-1.594, -1.955, 0.92], [-7.971, -10.386, 0.92], [-4.783, -1.955, 0.92], [-6.377, -7.789, 1.841], [-6.377, -9.746, 1.841], [-3.188, -7.789, 1.841], [-3.188, -9.746, 1.841], [-3.188, -2.595, 1.841], [-3.188, -4.552, 1.841], [-6.377, -2.595, 1.841], [-6.377, -4.552, 1.841], [-3.188, -5.192, 3.682], [-3.188, -7.148, 3.682], [-6.377, -5.192, 3.682], [-6.377, -7.148, 3.682], [-3.188, -10.386, 3.682], [-6.377, -1.955, 3.682], [-6.377, -10.386, 3.682], [-3.188, -1.955, 3.682], [-4.78, -7.791, 4.602], [-4.783, -9.746, 4.602], [-7.971, -7.796, 4.6], [-7.974, -9.751, 4.606], [-1.602, -2.593, 4.598], [-1.594, -4.547, 4.583], [-4.777, -2.59, 4.601], [-4.782, -4.547, 4.587], [-4.778, -5.194, 6.416], [-7.968, -5.203, 6.408], [-1.591, 0.007, 6.449], [-4.799, 0.008, 6.459], [-4.766, -7.147, 6.442], [-7.963, -7.156, 6.433], [-4.776, -1.949, 6.445], [-1.621, -1.948, 6.437], [-6.359, -7.798, 7.357], [-3.18, -4.522, 7.308], [-6.39, -2.594, 7.311], [-6.378, -4.552, 7.308], [-3.2, -9.752, 7.389], [-6.381, -9.755, 7.359], [-3.179, -7.803, 7.38], [-3.196, -2.57, 7.398], [-6.351, -7.16, 9.186], [-3.169, -5.187, 9.102], [-6.375, -5.22, 9.119], [-6.406, -1.971, 9.114], [-6.423, -0.005, 9.269], [-3.177, 0.066, 9.216], [-3.138, -7.131, 9.199], [-3.205, -1.952, 9.348], [-1.538, -2.69, 10.114], [-4.792, -7.668, 10.325], [-7.926, -7.86, 10.068], [-7.991, -9.782, 10.193], [-1.582, -4.627, 10.155], [-4.764, -4.615, 10.101], [-4.828, -9.758, 10.244], [-4.885, -2.683, 10.114], [-3.109, -5.574, 11.857], [-3.536, -9.342, 12.193], [-6.222, -5.067, 11.982], [-3.439, -0.514, 12.033], [-7.297, -7.793, 13.05], [-6.4, -1.995, 12.485], [-4.196, -3.736, 14.193], [-5.23, -9.986, 15.236], [-8.395, -5.789, 15.334], [-5.179, -6.634, 15.633], [-0.704, -2.754, 15.577], [-8.332, -9.047, 16.012], [-5.914, -7.532, 18.693], [-2.61, -3.997, 18.147], [-5.35, -0.763, 18.444], [-5.906, -4.43, 18.649], [-2.18, -0.865, 18.104], [-2.672, -8.073, 19.113], [-7.072, -6.818, 21.627], [-3.476, -2.823, 21.082], [-3.221, -10.561, 21.414]]}}], "notes_on_the_results": {"notes": ["the search could add or remove atoms at the chemical potentials given, as if from a reservoir, and the interface energy includes what that gained; had the two crystals been their only source, with pure elements left over, the same cells would give 1.34 J/m², or less if those elements reacted in turn"]}, "run_times": ["structure search with the learned potential PET-MAD (158 atoms): 743 s on 16 vCPUs (AMD EPYC).", "r²SCAN relaxation in our DFT code (158 atoms): 554 s on 16 vCPUs (AMD EPYC).", "r²SCAN single point in our DFT code (158 atoms): 623 s on 16 vCPUs (AMD EPYC)."]}